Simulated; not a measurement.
{"formula": "Y3SbP2", "space_group": "P-3m1", "property": "orbital make-up of the electronic states", "method": {"name": "r²SCAN, with Löwdin's projections of the states", "program": "our DFT code", "known_error": "In our tests on 61 crystals, our DFT code and VASP agreed within 0.05 eV on a centre and 1 point on a share nine times in ten, but another choice of orbitals often changes a share by 10 to 60% of itself, and typically moves a centre by 0.1 eV, or by 0.3 for an early metal's d and 0.7 for a metal's p."}, "notes": ["Our DFT code projects the states on free atoms' orbitals, made orthogonal by Löwdin's method, and our own script averages over energy, so counts and shares are approximate.", "A shell's centre is the mean energy of the middle 80% of its filled states, over all its element's atoms, and its marks are the means around their 10% and 90% points. Its count includes its share of the bonds, so a formally empty shell has one too.", "Energies are from the Fermi level, and states are counted down to −17 eV. A shell may have gaps between its marks, so its centre is a mean and needn't be a level. Weight in a distant band can pull a mark far out, and the centre too.", "Densities of states are of both spins, and are converged to about 5%, except beside narrow peaks and in dips. Those at the Fermi level are averaged over about 0.1 eV, so beside a steep edge they take in its tail.", "The rest of the states lies in shells that aren't named, such as most elements' outer s, or in no orbital, as between the atoms. Most metals' empty p shells aren't projected on, so their neighbours' counts and shares take in part of that weight.", "The d shell of Y is wide enough to take in part of the neighbours' states, so its weight in the filled states and at the Fermi level can be too high.", "These states are calculated without spin–orbit coupling, which would split Sb 5p."], "structure": {"cell": {"a": 4.107, "c": 10.28}, "sites": [["Y", "1a", 0, 0, 0], ["Y", "2d", "1/3", "2/3", 0.3109], ["Sb", "1b", 0, 0, 0.5], ["P", "2d", "1/3", "2/3", 0.8421]], "relaxed_in": "r²SCAN", "starting_structure": "a calculated one from the Open Quantum Materials Database"}, "values": {"filled_shells": {"Y 4d": {"electrons_per_atom": 1.9, "centre_eV": null, "lower_mark_eV": null, "upper_mark_eV": -1.1}, "Sb 5s": {"electrons_per_atom": 1.5, "centre_eV": -8.91, "lower_mark_eV": -9.4, "upper_mark_eV": -7.9}, "Sb 5p": {"electrons_per_atom": 3.8, "centre_eV": -1.99, "lower_mark_eV": -3.5, "upper_mark_eV": -0.7}, "P 3p": {"electrons_per_atom": 4.0, "centre_eV": -2.6, "lower_mark_eV": -3.8, "upper_mark_eV": -1.6}}, "states_at_the_fermi_level_per_eV_per_atom": 0.16, "mean_states_per_eV_per_atom_in_ranges_from_the_fermi_level": {"−1.5 to 0 eV": 0.32, "−0.3 to 0 eV": 0.16, "0 to 0.3 eV": 0.16, "0 to 1.5 eV": 0.23}, "shares_at_the_fermi_level_percent": {"Y 4d": 56, "Sb 5p": 29, "P 3p": 11, "the rest": 3}, "states_at_the_fermi_level_per_eV_per_atom_of_its_element": {"Y 4d": 0.18, "Sb 5s": 0.001, "Sb 5p": 0.28, "P 3p": 0.055}}, "ground_state": {"method": "r²SCAN", "program": "our DFT code", "energy_above_hull_meV_per_atom": 33, "magnetic_order": "none"}, "notes_on_the_results": {"notes": ["Part of Y 4d lies far down, among the s bands, which pull its lower mark down to −8.6 eV, and can pull its centre too, which comes out at −2.88 eV, so neither is given as a value.", "Within 1.5 eV of the Fermi level the density of states, per eV and atom and averaged over about 0.1 eV, is highest (0.62) at the lower end of that range. Within 1.5 eV of the Fermi level it is lowest (0.15) at +0.10 eV."]}, "run_times": {"this_property": ["Our DFT code, r²SCAN single point with density of states (6 atoms, 400 k-points, 2,268-point k-mesh for the density of states): 9 s on 16 vCPUs (AMD EPYC)."]}}